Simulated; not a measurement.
{"formula": "HfZn5", "space_group": "Cmmm", "property": "optical response and colour of a metal", "method": {"name": "r²SCAN", "program": "dft", "known_error": "In our tests on 21 metals, its reflectance near 633 nm missed the measured one by 4 percentage points in the median, but by 19 to 28 in copper, TiN and AuAl₂, and in an earlier test by 38 in VN."}, "notes": ["The spectrum is that of independent particles, without local fields or spin–orbit coupling. The free electrons' damping isn't calculated, but taken as 0.1 eV. The transitions between bands are smeared by 0.1 eV, and their lifetimes, which would smooth peaks and dips, are left out.", "A reflectance is a flat surface's at normal incidence, and the colour is that of its mirror reflection in daylight. They and ε are means over polarisations. The film is free-standing and has that mean ε, and the sunlight is AM1.5G. The sphere is far smaller than the wavelength, and a value for a range is a mean over photon energy. The dip is the lowest clear local minimum from 390 to 750 nm, and its place is only rough.", "The lowest plasmon is taken as the first energy at which ε₁ rises through zero with an ε₂ under 2, or under 5 if that zero is sharp. The strongest peak of energy loss can lie far higher. Over 8 eV ε₁ often grazes zero, so the plasmon can be many eV wide, and another zero could have counted. Its energy hasn't been tested against measurement."], "caution": "The crystal's structure or ground state is in some doubt; see the notes after the results.", "values": {"unscreened_plasma_energy_of_free_electrons_eV": 5.84, "least_unscreened_plasma_energy_over_polarisations_eV": 5.47, "polarisation_of_plasmon_and_onset": "along c", "lowest_plasmon_eV": 14.01, "interband_onset_eV": null, "reflectance_percent": {"450 nm": 48, "550 nm": 51, "633 nm": 58, "650 nm": 59}, "permittivity_at_633_nm": {"ε1": -4.2, "ε2": 21}, "dip_in_reflectance": {"wavelength_nm": 450, "reflectance_percent": 48}, "interband_ε2": {"0.5 eV": 39, "0.75 eV": 32, "1 eV": 30, "1.25 eV": 27, "1.5 eV": 25, "2 eV": 20, "3 eV": 16, "5 eV": 8.8}, "plasmonic_quality_−ε1/ε2_at_633_nm": 0.2, "colour_CIELAB": {"L*": 78, "a*": 4, "b*": 4, "C*": 6}, "sunlight_absorbed_by_an_opaque_piece_percent": 39, "daylight_through_a_10_nm_film_percent": 26, "width_of_hyperbolic_range_eV": 0.0, "absorption_of_a_small_sphere_in_water_um2_per_um3": {"400 to 700 nm": 14, "700 to 1350 nm": 5.2}, "mean_interband_ε2_from_800_to_2500_nm": 30}, "structure": {"cell": {"a": 3.991, "b": 11.304, "c": 4.085}, "sites": [["Hf", "2a", 0, 0, 0], ["Zn", "2c", 0.5, 0, 0.5], ["Zn", "4i", 0, 0.32, 0], ["Zn", "4j", 0, 0.1671, 0.5]], "relaxed_in": "r²SCAN", "starting_structure": "a calculated one from the Alexandria database"}, "ground_state": {"method": "r²SCAN", "program": "dft", "energy_above_hull_meV_per_atom": 52, "magnetic_order": "none"}, "notes_on_the_results": {"notes": ["The free electrons' plasma energy is 5.84 eV (5.5 along a, 5.6 along b and 6.4 along c). The plasmon is given for light polarised along c, where the crystal conducts best. That polarisation's ε₁ first rises through zero at 1.51 eV, but with an ε₂ of 20 that is too damped to count as a plasmon. The lowest zero that is sharp, or has little loss, is the plasmon at 14.01 eV.", "Up to 8 eV, the mean ε₂ of the transitions between bands has a local peak of 20 at 3.6 eV. For light polarised along c, the ε₂ of the transitions between bands is already over 1 at 0.3 eV, the lowest energy that is looked at, so no onset is given. A clear window, in which it stays under 1 just above the plasmon, is looked for only where the plasmon lies under 5 eV.", "At 633 nm, depending on the polarisation, it reflects 58% along a, 62% along b and 56% along c, a contrast of 6 points.", "The absorption of a small sphere of it in water has no strong, clear peak between 0.5 and 5 eV, but rises to 49 μm² per μm³ by 5 eV. The sphere's plasmon needs ε₁ near −3.5 and a small ε₂.", "From 2.20 eV to 3.62 eV, ε₁ is negative for one polarisation and positive for another, and that is the widest of several such stretches. But to count as hyperbolic it has to be larger in size than ε₂ in both, and no such range is 0.05 eV wide. Within that stretch it comes nearest at 3.20 eV, where ε is 2.2 + 15i along a, −2.8 + 17i along b and 4.6 + 18i along c.", "The remaining notes are on the crystal's structure and ground state.", "Learned potentials relaxed some other structures of this formula and put them higher, and DFT didn't calculate them, so one may still be lower."]}, "run_times": {"this_property": ["r²SCAN single point with independent-particle optics (6 atoms, 672 k-points, 336-point k-mesh for the optics, 79 bands, k·p interpolation between the k-points): 52 s on 4 vCPUs (AMD EPYC)."]}}